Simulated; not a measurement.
{"formula": "LiTlPdO4", "space_group": "Imma", "property": "orbital make-up of the electronic states", "method": {"name": "r²SCAN, with Löwdin's projections of the states", "program": "our DFT code", "known_error": "In our tests on 61 crystals, our DFT code and VASP agreed within 0.05 eV on a centre and 1 point on a share nine times in ten, but another choice of orbitals often changes a share by 10 to 60% of itself, and typically moves a centre by 0.1 eV, or by 0.3 for an early metal's d and 0.7 for a metal's p."}, "notes": ["Our DFT code projects the states on free atoms' orbitals, made orthogonal by Löwdin's method, and our own script averages over energy, so counts and shares are approximate.", "A shell's centre is the mean energy of the middle 80% of its filled states, over all its element's atoms, and its marks are the means around their 10% and 90% points. Its count includes its share of the bonds, so a formally empty shell has one too.", "What a shell has below the lowest energy that is counted, as in the 2s bands of N, O and F, is left out, so its count can be short.", "Energies are from the valence-band top, and states are counted down to −12 eV, or −17 for Tl 6s. A shell may have gaps between its marks, so its centre is a mean and needn't be a level. Weight in a distant band can pull a mark far out, and the centre too.", "The shares of the highest filled and the lowest empty state are means over any states that are degenerate with them. Those within 0.3 eV can differ, since a flatter band nearby can outweigh that state.", "The rest of the states lies in shells that aren't named, such as most elements' outer s, or in no orbital, as between the atoms. Most metals' empty p shells aren't projected on, so their neighbours' counts and shares take in part of that weight.", "These states are calculated without spin–orbit coupling, which would split Tl 6p.", "The remaining notes are on the crystal's structure and ground state.", "In our tests on compounds of Rh, Ir, Pd, Pt or Au with oxygen or a halogen, the gap in r²SCAN was typically 30 to 50% narrower than HSE06's, which may itself be too wide."], "values": {"filled_shells": {"Tl 6s": {"electrons_per_atom": 0.8, "centre_eV": -5.24, "lower_mark_eV": -6.6, "upper_mark_eV": -2.4}, "Tl 6p": {"electrons_per_atom": 0.7, "centre_eV": -3.47, "lower_mark_eV": -5.9, "upper_mark_eV": -1.2}, "Pd 4d": {"electrons_per_atom": 7.9, "centre_eV": -3.86, "lower_mark_eV": -6.1, "upper_mark_eV": -1.0}, "O 2p": {"electrons_per_atom": 4.9, "centre_eV": -2.86, "lower_mark_eV": -5.8, "upper_mark_eV": -0.8}}, "shares_within_0.3_eV_of_the_valence_band_top_percent": {"O 2p": 78, "Pd 4d": 15, "Tl 6p": 1, "the rest": 6}, "shares_within_0.3_eV_of_the_conduction_band_bottom_percent": {"Pd 4d": 43, "O 2p": 40, "Tl 6p": 6, "the rest": 12}, "shares_of_the_highest_filled_state_percent": {"O 2p": 80, "Pd 4d": 14, "the rest": 6}, "shares_of_the_lowest_empty_state_percent": {"Pd 4d": 41, "O 2p": 26, "Tl 6p": 15, "the rest": 18}}, "structure": {"cell": {"a": 6.088, "b": 6.641, "c": 9.099}, "sites": [["Li", "4e", 0, 0.25, 0.5896], ["Tl", "4a", 0, 0, 0], ["Pd", "4c", 0.25, 0.25, 0.25], ["O", "8h", 0, 0.0493, 0.2517], ["O", "8i", 0.2451, 0.25, 0.0296]], "relaxed_in": "r²SCAN", "starting_structure": "a calculated one from the Alexandria database"}, "ground_state": {"method": "r²SCAN", "program": "our DFT code", "energy_above_hull_meV_per_atom": 78, "magnetic_order": "none"}, "run_times": {"this_property": ["Our DFT code, r²SCAN single point with density of states (14 atoms, 6×6×6 k-mesh, 13×13×13 k-mesh for the density of states): 15 s on 16 vCPUs (AMD EPYC)."]}}